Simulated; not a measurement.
{"formula": "AgTiMoO6", "space_group": "P1", "property": "electric field gradients and quadrupole couplings", "method": {"name": "r²SCAN", "program": "dft", "known_error": "In our tests on 74 crystals, none a known magnet or with a U, 83 quadrupole couplings lay typically 10% from the measured ones, but small ones can be far off, and in four salts with nearly degenerate d orbitals Fe's Mössbauer splittings were mostly 1.6 to 3 times too large."}, "notes": ["The gradients are for atoms at rest. Vzz is the tensor's principal value of largest size. A coupling is the size of eQVzz/h, for the isotope's tabulated quadrupole moment Q (Stone, IAEA, INDC(NDS)-0833, 2021). A site's number counts its element's sites in the structure's order.", "The gradients are those of the magnetic state, whose order, uneven filling of the orbitals or slight distortion can give a site a gradient or an asymmetry that the structure's symmetry forbids. Where it makes a site's atoms differ, the largest is given. An NQR line leaves out the hyperfine field of that order, which would split it.", "The remaining notes are on the crystal's structure and ground state.", "r²SCAN can choose the wrong magnetic order, or give one to a crystal that really has none."], "caution": "Some of these results are doubtful; see the notes after them.", "values": {"sites": {"Ag": {"Vzz_1e21_V_per_m2": -10.5, "asymmetry": 0.15}, "Ti": {"Vzz_1e21_V_per_m2": 3.56, "asymmetry": 0.4, "Vzz_axis": "at 68° to its shortest bond (to O)", "isotope": "49Ti", "quadrupole_coupling_size_MHz": 21.3, "highest_NQR_line_MHz": 4.48}, "Mo": {"Vzz_1e21_V_per_m2": 7.56, "asymmetry": 0.91, "isotope": "95Mo", "quadrupole_coupling_size_MHz": 4.02, "highest_NQR_line_MHz": 1.08}, "O1": {"Vzz_1e21_V_per_m2": -2.35, "asymmetry": 0.22, "isotope": "17O", "quadrupole_coupling_size_MHz": 1.45, "highest_NQR_line_MHz": 0.432}, "O2": {"Vzz_1e21_V_per_m2": 4.84, "asymmetry": 0.12, "isotope": "17O", "quadrupole_coupling_size_MHz": 3.0, "highest_NQR_line_MHz": 0.897}, "O3": {"Vzz_1e21_V_per_m2": 6.36, "asymmetry": 0.37, "isotope": "17O", "quadrupole_coupling_size_MHz": 3.94, "highest_NQR_line_MHz": 1.15}, "O4": {"Vzz_1e21_V_per_m2": 6.51, "asymmetry": 0.4, "isotope": "17O", "quadrupole_coupling_size_MHz": 4.03, "highest_NQR_line_MHz": 1.17}, "O5": {"Vzz_1e21_V_per_m2": 6.97, "asymmetry": 0.33, "isotope": "17O", "quadrupole_coupling_size_MHz": 4.32, "highest_NQR_line_MHz": 1.27}, "O6": {"Vzz_1e21_V_per_m2": 2.72, "asymmetry": 0.48, "isotope": "17O", "quadrupole_coupling_size_MHz": 1.68, "highest_NQR_line_MHz": 0.484}}}, "structure": {"cell": {"a": 4.776, "b": 5.063, "c": 5.097, "alpha": 117.47, "beta": 93.74, "gamma": 93.27}, "sites": [["Ag", "1a", 0, 0, 0], ["Ti", "1a", 0.5609, 0.6694, 0.3376], ["Mo", "1a", 0.4619, 0.331, 0.6593], ["O", "1a", 0.2795, 0.5983, 0.6009], ["O", "1a", 0.283, 0.9848, 0.3486], ["O", "1a", 0.2957, 0.3365, 0.9819], ["O", "1a", 0.7276, 0.6511, 0.0103], ["O", "1a", 0.7292, 0.0171, 0.6588], ["O", "1a", 0.7302, 0.3943, 0.4165]], "relaxed_in": "r²SCAN", "starting_structure": "a calculated one from the Alexandria database"}, "ground_state": {"method": "r²SCAN", "program": "dft", "energy_above_hull_meV_per_atom": 82, "magnetic_order": "antiferromagnetic"}, "notes_on_the_results": {"notes": ["Where the asymmetry is near 1, Vzz's sign and axis say little.", "The remaining notes are on the crystal's structure and ground state.", "Without a U, the gap in r²SCAN of a compound with moments on an open d shell can be several times too narrow."]}, "run_times": {"this_property": ["r²SCAN single point with electric field gradients (18 atoms, 480 k-points, spin-polarised): 96 s on 16 vCPUs (AMD EPYC)."]}}